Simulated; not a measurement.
{"formula": "Ba2Sr(PO4)2", "space_group": "R-3m", "property": "band gap", "method": {"name": "HSE06, without phonons or spin–orbit coupling, but for the values that name the coupling", "program": "dft"}, "notes": ["HSE06's band edges were sought on its k-mesh, at points where the ground state's bands lie at or near their edges, and where its own levels pointed to a narrower gap. So a place that symmetry doesn't fix is usually taken from those bands, and is only rough.", "Coordinates of k are in the reciprocal axes of the conventional cell."], "structure": {"cell": {"a": 5.547, "c": 20.773}, "sites": [["Ba", "6c", 0, 0, 0.2072], ["Sr", "3a", 0, 0, 0], ["P", "6c", 0, 0, 0.4035], ["O", "6c", 0, 0, 0.33], ["O", "18h", 0.1521, 0.8479, 0.5712]], "relaxed_in": "r²SCAN", "starting_structure": "a calculated one from the Materials Project"}, "values": {"band_gap_eV": 7.17, "gap_type": "indirect", "valence_top_at": "zone-boundary point k = (0, 0, 1.5)", "conduction_bottom_at": "near k = (0.18, 0, 1.47)", "least_direct_gap_eV": 7.21, "least_direct_gap_at": "near k = (0.17, 0, 1.47)", "band_gap_with_spin_orbit_eV": 7.16}, "ground_state": {"method": "r²SCAN", "program": "dft", "energy_above_hull_meV_per_atom": 9, "band_gap_eV": 6.12, "magnetic_order": "none"}, "notes_on_the_results": {"notes": ["At their nearest, the two edges' k-points lie 0.24 Å⁻¹ apart.", "The gap with spin–orbit coupling is HSE06's, less the 0.01 eV that the coupling takes from the gap in r²SCAN on this structure."], "on_the_method": {"known_error": "In our tests on 19 crystals other than halides to which it gave over 6 eV, HSE06 missed the measured gap, mostly an edge of absorption, by 0.65 eV on average, and was usually too narrow."}}, "run_times": {"this_property": ["HSE06 single point with band energies (13 atoms, 36 k-points, bands at 4 k-points): 14 s on 16 vCPUs (AMD EPYC).", "r²SCAN+SOC single point with band energies (13 atoms, 4×4×4 k-mesh, with a search for the band edges over many further k-points): 13 s on 16 vCPUs (AMD EPYC).", "Together these used 7.2 vCPU-minutes.", "Of these, the runs added for a study of the band edges with spin–orbit coupling (methods run: r²SCAN+SOC) used 3.5 vCPU-minutes.", "A calculation may also rest on runs that weren't added for it."]}}